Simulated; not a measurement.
{"formula": "SrLaCuTe3", "space_group": "Cmcm", "property": "effective masses", "method": {"name": "r²SCAN+rVV10 without spin–orbit coupling or phonons, as the bare bands' conductivity masses, averaged over each edge's carriers at 300 K", "program": "The DFT code and BoltzTraP2 26.3.1", "known_error": "In our tests against HSE06 with spin–orbit coupling, r²SCAN's mean masses were 8% off for the electrons of 12 semiconductors and 13% off for the holes of nine, which were mostly too light."}, "notes": ["A carrier's mass is the harmonic mean over directions.", "The distance to the next band is the least at one k-point, among the states within 0.1 eV of the edge.", "Spin–orbit coupling on its heavy atoms can change the masses markedly.", "Coordinates of k are in the reciprocal axes of the conventional cell.", "The remaining notes are on the crystal's structure and ground state.", "r²SCAN+rVV10 puts Cu's and Ag's filled d levels too high, so such a compound's gap is typically 0.6 to 1.1 eV too narrow, and can close.", "With spin–orbit coupling a gap in r²SCAN+rVV10 is usually too narrow, so it needn't be nearer the real one than the gap without."], "structure": {"cell": {"a": 4.43, "b": 14.425, "c": 11.858}, "sites": [["Sr", "4c", 0, 0.2481, 0.25], ["La", "4a", 0, 0, 0], ["Cu", "4c", 0, 0.5302, 0.25], ["Te", "4c", 0, 0.9219, 0.25], ["Te", "8f", 0, 0.3545, 0.5773]], "relaxed_in": "r²SCAN+rVV10", "starting_structure": "a calculated one from the Open Quantum Materials Database"}, "values": {"electron_mass_mₑ": 0.64, "electron_masses_by_direction_mₑ": {"along a": 0.36, "along c": 1.0, "along b": 1.1}, "electron_density_of_states_mass_mₑ": 0.77, "effective_density_of_conduction_states_at_300_K_per_cm3": 1.7e+19, "conduction_bottom_at": "zone-boundary point k = (0, 1, 0)", "distance_to_the_next_conduction_band_eV": 0.21, "hole_mass_mₑ": 0.97, "hole_masses_by_direction_mₑ": {"along c": 0.78, "along a": 0.99, "along b": 1.3}, "hole_density_of_states_mass_mₑ": 1.3, "effective_density_of_valence_states_at_300_K_per_cm3": 3.9e+19, "valence_top_at": "Γ", "distance_to_the_next_valence_band_eV": 0.0}, "ground_state": {"method": "r²SCAN+rVV10", "program": "dft", "energy_above_hull_meV_per_atom": 39, "magnetic_order": "none"}, "run_times": {"this_property": ["r²SCAN+rVV10 single point with band energies, 5 runs (12 atoms, 24 k-points): from 11 s (bands at 40 k-points) to 36 s (bands at 197 k-points) on 16 vCPUs (AMD EPYC), summing to 2.0 min.", "r²SCAN+rVV10 single point with band energies (12 atoms, 24 k-points, bands at 23 k-points): 20 s on 4 vCPUs (AMD EPYC).", "BoltzTraP2, band interpolation and Boltzmann transport (12 atoms, 6 bands, 342 irreducible k-points): 21 s on 4 vCPUs (AMD EPYC).", "Together these used 34 vCPU-minutes."]}}